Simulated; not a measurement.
{"formula": "Fe2Ni2Cu", "space_group": "C2/m", "property": "magnetic moments under pressure", "method": {"name": "r²SCAN, from cells of slightly less and more volume with the shape and atoms relaxed, at 0 K", "program": "dft", "known_error": "In our tests of r²SCAN on three strongly magnetic metals, the net moment's fall with pressure was within 12% of the measured one in two of them, but three times too small in YFe₂, and in 29 crystals whose d ln m/d ln V was 1 or more, another meta-GGA found no magnetic order in half, and typically differed by a factor of two in the rest."}, "notes": ["The remaining notes are on the crystal's structure and ground state.", "r²SCAN puts the magnetic metals Cr, Fe and Co too low in energy beside many of their compounds, so one that has been made can seem unstable, most of all where that element is among its competing phases.", "r²SCAN can give a metal moments that are too large, or that the real one lacks, and can choose the wrong order."], "structure": {"cell": {"a": 7.666, "b": 3.629, "c": 5.487, "beta": 132.34}, "sites": [["Fe", "4i", 0.2056, 0, 0.6186], ["Ni", "4i", 0.4037, 0, 0.2049], ["Cu", "2a", 0, 0, 0]], "relaxed_in": "r²SCAN", "starting_structure": "a calculated one from the Alexandria database"}, "values": {"log_moment_slope_with_log_volume": 0.46, "hydrostatic_bulk_modulus_GPa": 185}, "ground_state": {"method": "r²SCAN", "program": "dft", "energy_above_hull_meV_per_atom": 85, "magnetic_order": "ferromagnetic"}, "notes_on_the_results": {"notes": ["With 2% less and more volume (steps of 0.02 in ln V), and the shape and atoms relaxed, in the same magnetic order, the pressure changes by +3.87 and −3.53 GPa, which is a bulk modulus of 185 GPa. Each 1% of volume changes a by 0.27%, b by 0.39% and c by 0.32%, and the angles too.", "The integral of the spin density's size, which is 1.65 μB per atom, changes by −0.94% when squeezed and by +0.90% when stretched, so d ln m/d ln V is 0.46. The net moment changes by −0.055 and +0.052 μB per formula unit."]}, "run_times": {"this_property": ["r²SCAN relaxation in a fixed cell, 9 runs (5 atoms, 1,620 k-points, spin-polarised): from 16 s (3 steps) to 43 s (4 steps) on 16 vCPUs, summing to 3.6 min."]}}